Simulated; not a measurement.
{"step": "Cu(acac)2* → Cu(CH3C(O)CHC(CH2)O)(acac)* + H*", "abbreviations": {"acac": "acetylacetonate, C5H7O2"}, "face": "θ-CuAl₂(001)", "about": "Part of a network of reactions for the thermal atomic layer deposition of CuAl2 on itself. The slab was cut from the crystal at rev-vdW-DF2's lattice (a = 6.044, c = 4.870 Å), and is 7.1 Å thick, with its lowest 55% of atoms held and Al outermost. In rev-vdW-DF2 it had the lowest surface energy of 29 endings of 9 low-index faces that aren't polar, each in its smallest cell, at chemical potentials midway between those of the film's equilibria with its two neighbouring solids. In rev-vdW-DF2's tests of this slab with Cl, CO and an adatom, a finer k-mesh than the energies' moved an energy of adsorption by up to 0.07 eV (5.8%), a wider cell (where the site was the same) by 0.02 eV (1.8%), and more held layers by 0.10 eV (8.0%), where the percentages are of those energies' mean size. The film is taken to be this form of the crystal, though it may grow in another, or be amorphous.", "method": "Plane-wave PAW DFT in our DFT code. rev-vdW-DF2 made the structures and vibrations, from starts that learned potentials proposed, and r²SCAN+rVV10, optB88-vdW and RPBE are single points on those structures. optB88-vdW is close kin to rev-vdW-DF2, so their agreement shows little, and RPBE has no dispersion, so it binds large fragments too weakly. A star marks what is adsorbed. Each fragment is alone in its cell on a clean face, where a film that grows is crowded and rough. Energies are electronic, with no zero-point energy unless they say so. The slab is Al80Cu30, with its lowest 60 atoms held, in a cell of 1.83 nm² by 25 Å, with a dipole correction. Its k-mesh is 2×2 shifted for structures and 3×3 for energies, which are extrapolated from a Gaussian smearing of 0.2 eV. Each energy had a search for lower electronic states. rev-vdW-DF2's also tested for a magnet, and the other methods have spin only where it found one. Wavenumbers are with the slab held still, so by the reduced mass the stretch of a bond to one of its atoms is too low, by up to about half where that atom is much the lighter. Reactants and products are each at their lowest found, and apart, from runs that aren't among those timed here. For a metal complex that any cycle doses, a whole silane, H2, O2, O3 and N2O, that is only among the forms in which it lands from the gas. Free molecules and solids were relaxed in rev-vdW-DF2 too, in cells and meshes of their own, and each method has one cutoff for them and the slab. Atoms count as bonded within 1.22 times the sum of their covalent radii plus 0.1 Å, and hollows of different stacking aren't told apart.", "search": "The learned potential PET-MAD began 18 scans and 40 guesses with the bonds half made, and refined the lowest, which it also tried at 24 other places. Another learned potential climbed from 32 copies of the lowest tops. A second search began from a low pose of Cu(acac)2* that DFT had relaxed, and DFT also tried pulling that apart. DFT tried 6 of the lowest paths, and a lower one may exist. Moves between sites and conformers are taken to be faster than the step. One calculator jumped between all these structures, which is the likely cause of any warning on its trajectory's energy.", "known_errors": ["Against 15 barriers of small molecules on Ru, Rh, Ir and NiAl, derived from measurements (three are those of functionals that match molecular beams, one of them RPBE), the mean absolute error was 0.41 eV (46% of the mean size) in rev-vdW-DF2, 0.50 (55%) in r²SCAN+rVV10, 0.35 (39%) in optB88-vdW and 0.16 (18%) in RPBE. On average rev-vdW-DF2 put the 7 from the gas 0.56 eV (77%) too low, the 5 splittings on the surface 0.29 eV (31%) too low and the 3 recombinations 0.28 eV (22%) too high. In rev-vdW-DF2, 29 differences between them of over 0.2 eV (0.87 on average) were 58% off, and 86% had the right sign. So rev-vdW-DF2 missed our pass mark (0.2 eV and 25%, with differences under 50% off and 85% right in sign). RPBE met it. Trends between faces are barely tested. No measured case had a halogen, a precursor or a large ligand, or was on Mo or a silicide.", "In all 26 whole reactions that were checked against tabulated enthalpies (of metal halides, carbonyls and RuO₄), all four methods put the way from the gaseous precursor to the film too far uphill, by a mean 1.6 to 1.9 eV a molecule (47% to 57% of the mean size). Their spread doesn't show this error, and how it's shared among the steps is unknown.", "A random 162 steps were searched again on PET-MAD alone, about three times as hard and from another seed. In rev-vdW-DF2 its top was over 0.1 eV lower (about 14% of a typical barrier) in 24, and that much higher in 11. Only 10 of the lower ones were converged saddles that lead to the products, and those were at most 0.5 eV lower.", "As a test of the program alone, VASP made r²SCAN+rVV10 single points on the same structures for 1099 steps of smaller fragments without spin. Its barriers differed from our DFT code's by a mean 0.004 eV (0.6% of their mean size), and by at most 0.03."], "outcome": "The top is a saddle that was converged on DFT's forces, with a negative curvature along its mode. DFT relaxations from its two sides gave the structures before and after it. Those could stop at 0.05 eV/Å, so either may be a shelf and no true minimum.", "top_above_the_reactants_eV": {"rev-vdW-DF2": 1.11, "r²SCAN+rVV10": 1.38, "optB88-vdW": 1.16, "RPBE": 0.87, "range": "0.51 eV, 45% of their mean size (0.27 eV without RPBE)"}, "top_above_the_free_molecule_eV": {"rev-vdW-DF2": -3.51, "r²SCAN+rVV10": -3.36, "optB88-vdW": -3.79, "RPBE": -1.34, "range": "2.45 eV, 82% of their mean size (0.43 eV without RPBE)", "signs": "agree"}, "reaction_energy_eV": {"rev-vdW-DF2": -0.53, "r²SCAN+rVV10": -0.35, "optB88-vdW": -0.65, "RPBE": -0.37, "range": "0.30 eV, 63% of their mean size (0.30 eV without RPBE)", "signs": "agree"}, "rates": {"about": "By transition-state theory, at kT/h over the highest in free energy of the top and the two sides, with no tunnelling, diffusion or count of equivalent paths. Where two fragments meet, a constant is per site, and is to be multiplied by both coverages. The adsorbate's atoms vibrate harmonically on a rigid slab, with imaginary modes and those under 50 cm⁻¹ raised to that, which understates the entropy of what is loosely bound.", "°C": [200, 300, 400], "forward": {"rev-vdW-DF2_zero_point_change_to_the_top_eV": -0.17, "rev-vdW-DF2_prefactor_over_the_top_at_300_°C_per_s": "1.7e+13", "log10_rate_constant_per_s": {"rev-vdW-DF2": [3.1, 4.9, 6.2], "r²SCAN+rVV10": [0.3, 2.6, 4.2], "optB88-vdW": [2.5, 4.5, 5.8], "RPBE": [5.7, 7.1, 8.0], "range": [5.4, 4.5, 3.8], "range_without_RPBE": [2.8, 2.3, 2.0]}}, "backward": {"rev-vdW-DF2_zero_point_change_to_the_top_eV": -0.05, "rev-vdW-DF2_prefactor_over_the_top_at_300_°C_per_s": "5.6e+14", "log10_rate_constant_per_s": {"rev-vdW-DF2": [-2.4, 0.7, 2.9], "r²SCAN+rVV10": [-3.2, 0.0, 2.3], "optB88-vdW": [-4.1, -0.7, 1.6], "RPBE": [1.9, 4.3, 5.9], "range": [6.0, 5.0, 4.3], "range_without_RPBE": [1.7, 1.4, 1.3]}}, "from_the_gas": {"about": "Of an ideal gas that is trapped at every collision, and then either leaves or takes this step, on 15 sites a nm².", "collisions_per_site_and_s_at_10_Pa": [5000.0, 4500.0, 4200.0], "log10_chance_per_collision": {"rev-vdW-DF2": [0.0, 0.0, 0.0], "r²SCAN+rVV10": [0.0, 0.0, 0.0], "optB88-vdW": [0.0, 0.0, 0.0], "RPBE": [0.0, 0.0, 0.0], "range": [0.0, 0.0, 0.0], "range_without_RPBE": [0.0, 0.0, 0.0]}}}, "in_rev-vdW-DF2": {"apart": {"Cu(acac)2*": "Cu to 4 Al and 1 Cu; O to 1 Al (×3); C to 1 Al; O to 2 Al", "Cu(CH3C(O)CHC(CH2)O)(acac)*": "Cu to 3 Al; C to 1 Al (×2); O to 1 Al (×3); O to 2 Al", "H*": "H to 1 Al"}, "along_the_path": {"before": {"eV_against_the_top_on_the_structures_mesh": -0.8, "parting_C16–H19_Å": 1.11, "bonded": "Cu to 4 Al and 1 Cu; O to 1 Al (×4)"}, "top": {"eV_against_the_top_on_the_structures_mesh": 0.0, "parting_C16–H19_Å": 1.62, "bonded": "Cu to 4 Al and 1 Cu; O to 1 Al (×4); H to 1 Al"}, "after": {"eV_against_the_top_on_the_structures_mesh": -0.58, "parting_C16–H19_Å": 3.1, "bonded": "Cu to 4 Al and 1 Cu; O to 1 Al (×4); H to 1 Al"}}, "at_the_top": {"bonds_to_the_slab_Å": {"Cu1–Cu(s)": [2.39], "Cu1–Al(s)": [2.52, 2.6, 2.62, 2.79], "O7–Al(s)": [1.9], "O15–Al(s)": [1.84], "H19–Al(s)": [1.77], "O21–Al(s)": [1.8], "O29–Al(s)": [1.86]}, "own_bonds_Å": {"C2–C6": 1.5, "Cu1–O7": 2.14, "C6–O7": 1.31, "C6–C8": 1.4, "C8–C10": 1.4, "C10–C11": 1.5, "C10–O15": 1.29, "C16–C20": 1.4, "C20–O21": 1.36, "C20–C22": 1.44, "C22–C24": 1.37, "C24–C25": 1.5, "Cu1–O29": 2.1, "C24–O29": 1.36}, "bader_charge_e": -3.13, "bader_charges_e": {"Cu1": -0.01, "C2": 0.01, "C6": 0.68, "O7": -1.31, "C8": -0.03, "C10": 0.73, "C11": 0.01, "O15": -1.37, "C16": -0.06, "C20": 0.54, "O21": -1.36, "C22": -0.04, "C24": 0.53, "C25": 0.03, "O29": -1.33}, "work_function_eV": {"clean": 4.06, "with_it": 3.4}, "d_band_centre_of_the_bonded_atoms_when_clean_eV": -3.81, "largest_move_of_a_slab_atom_Å": 0.45, "wavenumbers_cm-1": "1008i 32 41 53 66 74 87 100 116 117 127 131 150 154 162 170 174 191 195 208 217 265 287 289 344 371 381 440 453 484 499 501 514 544 610 613 628 634 761 790 815 873 910 918 925 940 994 995 1006 1007 1009 1012 1027 1121 1152 1183 1257 1279 1290 1338 1345 1347 1350 1355 1391 1408 1409 1410 1424 1428 1462 1472 1524 1556 2913 2915 2925 2957 2971 2984 3028 3030 3049 3051 3074 3109 3120", "structure_Å": "Cu1 0.00 0.00 1.41; C2 -0.08 -1.51 4.38; H3 0.97 -1.60 4.08; H4 -0.21 -1.87 5.41; H5 -0.32 -0.43 4.35; C6 -0.95 -2.24 3.41; O7 -0.91 -1.77 2.19; C8 -1.73 -3.32 3.83; H9 -1.59 -3.64 4.86; C10 -2.71 -4.00 3.09; C11 -3.44 -5.17 3.67; H12 -3.27 -6.05 3.01; H13 -4.52 -4.99 3.66; H14 -3.11 -5.41 4.69; O15 -3.04 -3.62 1.90; C16 4.25 -1.47 3.04; H17 4.94 -1.15 3.82; H18 4.08 -2.55 2.96; H19 5.42 -1.56 1.92; C20 3.18 -0.63 2.74; O21 2.14 -1.10 2.00; C22 3.11 0.72 3.24; H23 3.88 0.98 3.97; C24 2.18 1.70 2.99; C25 2.15 3.00 3.73; H26 2.98 3.08 4.45; H27 1.20 3.10 4.28; H28 2.20 3.84 3.02; O29 1.19 1.61 2.06; Cu(s) 0.13 -0.20 -0.97; Al(s) -1.76 1.22 0.08; Al(s) 1.54 1.73 0.23; Al(s) -1.30 -2.01 0.34; Al(s) 2.01 -1.56 0.26; Al(s) -3.54 -4.21 0.23; Al(s) 6.28 -1.60 0.37"}}, "notes": ["Whatever has over nine atoms other than H is in a wider cell than the rest. Each energy is taken against its own cell's clean slab."], "doubts": ["Some of these results are doubtful; see the notes after them."], "notes_on_the_results": {"doubts": ["Cu(acac)2* moves an atom of the slab by 0.89 Å, so it doesn't simply lie on the face as that was cut.", "Cu(CH3C(O)CHC(CH2)O)(acac)* moves an atom of the slab by 0.79 Å, so it doesn't simply lie on the face as that was cut.", "Cu(CH3C(O)CHC(CH2)O)(acac)* is 0.44 eV higher in rev-vdW-DF2 in the lowest pose found with no bond past the usual limit.", "On PET-MAD the molecule broke as it landed in 29 of 64 tries, so it probably also has a faster way to split than this one."]}, "run_times": ["a search for a fragment's poses with the learned potential PET-MAD (139 atoms): 1,261 s on 16 vCPUs (AMD EPYC).", "a search for a step's saddles with the learned potential PET-MAD, 2 runs (139 atoms): 2,372 to 3,826 s each on 16 vCPUs (AMD EPYC, Intel Xeon).", "rev-vdW-DF2 search for a saddle and its ends in our DFT code, with the learned potential PET-MAD choosing the steps, 5 runs (139 atoms): 596 to 2,614 s each on 16 vCPUs (AMD EPYC, Intel Xeon).", "rev-vdW-DF2 relaxation of a slab in our DFT code (110 atoms): 31 s on 16 vCPUs (AMD EPYC).", "rev-vdW-DF2 single point on a slab in our DFT code, with a search for lower electronic states, 3 runs (110 to 139 atoms): 31 to 260 s each on 16 vCPUs (AMD EPYC).", "r²SCAN+rVV10 single point on a slab in our DFT code, with a search for lower electronic states, 2 runs (110 to 139 atoms): 165 to 235 s each on 16 vCPUs (AMD EPYC).", "optB88-vdW single point on a slab in our DFT code, with a search for lower electronic states, 2 runs (110 to 139 atoms): 66 to 108 s each on 16 vCPUs (AMD EPYC, Intel Xeon).", "RPBE single point on a slab in our DFT code, with a search for lower electronic states, 2 runs (110 to 139 atoms): 41 to 66 s each on 16 vCPUs (AMD EPYC).", "searches for saddles and their ends with a learned potential, and not DFT (139 atoms): 31 s on one shared H100.", "rev-vdW-DF2 force constants of an adsorbate by finite differences in our DFT code, 5 runs (139 atoms): 789 to 1,614 s each on 16 vCPUs (AMD EPYC, Intel Xeon)."]}